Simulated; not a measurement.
{"formula": "BaGaF5", "space_group": "P2_12_12_1", "property": "point defect", "of": {"defect": "Y on Ba's site"}, "method": {"name": "HSE06 supercell at one k-point, with the atoms held where r²SCAN left them after a search in PBEsol, and corrected for its size", "program": "VASP 6.6.1, with our DFT code for the band gap and the permittivities, and pydefect 0.10.1 for the correction"}, "notes": ["Charges from +1 to −1 were calculated, in a supercell of 112 atoms whose images lie 11.4 Å apart. There, at one mean-value k-point, away from Γ, VASP relaxed twelve defect structures with PBEsol, and then, with r²SCAN, the best at each charge that the defect held. A relaxation stops, often at its first step in the second functional, once it is predicted to gain under 4 meV more in the first or 8 meV in the second, and that gain is counted. One that runs out of steps may have up to 50 meV left. The size correction (after Kumagai and Oba) uses a static permittivity of 8.8 to 9.1 by axis.", "This Y has its usual valence at a charge of +1, so at −1 the last electrons may be trapped on the host's atoms beside it. Only the nearest neighbours are listed, so longer bonds may be left out.", "The remaining notes are on the crystal's structure and ground state.", "The gap of a halide in r²SCAN is typically 25 to 35% too narrow, by our tests."], "caution": "Some of these results are doubtful; see the notes after them.", "structure": {"cell": {"a": 4.93, "b": 5.679, "c": 13.933}, "sites": [["Ba", "4a", 0.2243, 0.1561, 0.1586], ["Ga", "4a", 0.1802, 0.1428, 0.4152], ["F", "4a", 0.0158, 0.8619, 0.002], ["F", "4a", 0.0356, 0.8945, 0.4846], ["F", "4a", 0.1189, 0.648, 0.1701], ["F", "4a", 0.1612, 0.0731, 0.8295], ["F", "4a", 0.1905, 0.6018, 0.8447]], "relaxed_in": "r²SCAN", "starting_structure": "a measured one from the Crystallography Open Database"}, "values": {"host_band_gap_eV": 8.54, "stable_charges": [1, -1], "transition_levels": [{"charges": "+1/-1", "above_valence_band_eV": 7.03, "below_conduction_band_eV": 1.51}]}, "ground_state": {"method": "r²SCAN", "program": "our DFT code", "energy_above_hull_meV_per_atom": 0, "magnetic_order": "none"}, "notes_on_the_results": {"notes": ["VASP then ran HSE06 on three of the defect's structures and on the perfect cell, with the atoms held. Those are the states that were stable in r²SCAN or might become so, and the hybrid hasn't tested any other charge. The valence-band top is the perfect cell's highest level, moved by r²SCAN's step from its k-point to the true top, and the gap of 8.5 eV is HSE06's by our DFT code.", "As the Fermi level rises through the gap, the defect's charge goes from +1 to −1. (+1/−1) lies 7.03 eV above the valence-band top and 1.51 eV below the conduction-band bottom. It takes more than one electron at once (negative U), and there the charge 0 lies 0.53 eV higher.", "Counting from the valence-band top, the study from r²SCAN's energies, in the same gap, has (+1/−1) at 6.96 eV.", "At a charge of +1, it has 9 F at 2.20 to 2.79 Å, where Ba had 12 F at 2.65 to 3.18 Å (of which 3 F are now 3.47 to 3.67 Å away), and lies 0.3 Å off the site, and one F atom has moved 0.8 Å towards the defect's site. At a charge of −1, it has 9 F at 2.04 to 2.71 Å, where Ba had 12 F at 2.65 to 3.18 Å (of which 3 F are now 3.73 to 3.85 Å away), and lies 0.5 Å off the site, and one F atom has moved 1.8 Å towards the defect's site.", "HSE06 often makes so wide a gap too narrow, by a few tenths of an eV or, in the widest, by over 2 eV, so levels may lie further from one edge or both than is given, and one just inside the true gap may be missed.", "The remaining notes are on the crystal's structure and ground state.", "Learned potentials relaxed some other structures of this formula and put them higher, and DFT didn't calculate them, so one may still be lower."], "on_the_method": {"known_error": "Twenty donors' levels were 0.13 eV from measured ones on average, but the eight deeper than 0.1 eV were 0.3 off and the worst 1.2."}}, "run_times": {"this_property": ["Our DFT code, r²SCAN single point (28 atoms, 24 k-points): 24 s on 4 vCPUs (AMD EPYC).", "Our DFT code, HSE06 single point with band energies (28 atoms, 18 k-points, bands at 1 k-point): 2.1 min on 16 vCPUs (AMD EPYC).", "Our DFT code, r²SCAN single point with band energies (28 atoms, 64 k-points, bands at 4 k-points): 36 s on 4 vCPUs (AMD EPYC).", "Our DFT code, r²SCAN DFPT Γ-point phonons, permittivity and Born charges with their ground state (28 atoms, 24 k-points, further k-points of its own for the field's response): 1.9 min on 16 vCPUs (AMD EPYC).", "pydefect, finite-size charge corrections, 13 runs: 2 to 4 s each on 4 vCPUs, summing to 33 s.", "Its runs, timed or not, include those on the perfect crystal, and the semilocal search for the defect's structures."]}}